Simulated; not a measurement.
{"formula": "FeSn2O2Cl2", "space_group": "C2/m", "property": "Mössbauer parameters", "of": {"nucleus": "119Sn"}, "method": {"name": "r²SCAN+rVV10", "program": "dft", "known_error": "In our tests its isomer shifts missed 27 measured ones by 0.12 mm/s on average, and its splittings were typically a quarter off, and too large for tin(II)."}, "notes": ["The parameters are for atoms at rest. Velocities are for the γ ray of 23.87 keV. They are calculated without the U, on the structure and in the magnetic order that r²SCAN+U+rVV10 gave. The splitting has the sign of eQVzz, for the excited level's tabulated quadrupole moment Q of −132 mb (Stone, IAEA, INDC(NDS)-0833, 2021).", "The hyperfine field rests on the calculated magnetic order, leaves out its orbital and dipolar parts, and isn't given as a value. At Sb in Pd₂MnSb it was 15% too large (Phys. Rev. C 13, OSTI 7362589).", "The isomer shift is against CaSnO₃ or SnO₂, from the density at the nucleus by a straight line that is fitted to the measured shifts of 27 sites. How well it ranks similar crystals hasn't been tested.", "Spin–orbit coupling is left out, which can move the gradients at and beside Sn. In our tests it moved some heavy elements' by next to nothing, and Bi's in Bi₂Se₃ by over half.", "The gradients are those of the magnetic state, whose order, uneven filling of the orbitals or slight distortion can give a site a gradient or an asymmetry that the structure's symmetry forbids.", "The remaining notes are on the crystal's structure and ground state.", "In our tests on oxides, the gap in r²SCAN with a U missed measured ones by 0.5 eV on average, and was about as often too wide as too narrow.", "r²SCAN+U+rVV10 can choose the wrong magnetic order, or give one to a crystal that really has none."], "caution": "The crystal's structure or ground state is in some doubt; see the notes after the results.", "values": {"sites": {"Sn": {"isomer_shift_mm_per_s": 3.38, "quadrupole_splitting_mm_per_s": 1.89, "Vzz_1e21_V_per_m2": -21.7, "asymmetry": 0.57, "Vzz_axis": "at 35° to its shortest bond (to O)", "contact_hyperfine_field_T": null}}}, "structure": {"cell": {"a": 11.759, "b": 3.591, "c": 7.802, "beta": 124.32}, "sites": [["Fe", "2a", 0, 0, 0], ["Sn", "4i", 0.1844, 0, 0.7697], ["O", "4i", 0.1902, 0, 0.057], ["Cl", "4i", 0.4229, 0, 0.7256]], "relaxed_in": "r²SCAN+U+rVV10 (U = 2.5 eV on Fe)", "starting_structure": "a calculated one from the Alexandria database"}, "ground_state": {"method": "r²SCAN+U+rVV10", "program": "dft", "energy_above_hull_meV_per_atom": 0, "magnetic_order": "antiferromagnetic"}, "notes_on_the_results": {"notes": ["At Sn the calculation gives a contact hyperfine field of size 3.1 T.", "By Löwdin's projections, Sn's valence shell holds 1.75 s and 1.42 p electrons, of which the p orbital along the axis of Vzz holds 0.62 electrons, and the two across it 0.40 each on average. These counts move charge from anions to cations, so they compare only between sites with like neighbours, and to about 0.03 electron. In our tests such counts followed large changes of a gradient, but not always those of about 10%. In a few test crystals an s electron was worth about +3.6 mm/s of shift, and a p electron −0.4.", "The remaining notes are on the crystal's structure and ground state.", "The electrons with a U may settle in several states, and this is the lowest that a search found in this cell."]}, "run_times": {"this_property": ["r²SCAN+rVV10 single point (14 atoms, 40 k-points, spin-polarised): 56 s on 4 vCPUs (Intel Xeon).", "r²SCAN+rVV10 single point, 2 runs (14 atoms, 140 k-points, spin-polarised): 21 to 36 s each on 16 vCPUs.", "r²SCAN+rVV10 single point with electric field gradients (14 atoms, 140 k-points, spin-polarised): 49 s on 16 vCPUs (Intel Xeon).", "Together these used 32 vCPU-minutes."]}}